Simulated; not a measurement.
{"formula": "Cs3KCl4", "space_group": "Cmmm", "property": "effective masses", "method": {"name": "r²SCAN+rVV10 without spin–orbit coupling or phonons, as the bare bands' conductivity masses, averaged over each edge's carriers at 300 K", "program": "The DFT code and BoltzTraP2 26.3.1", "known_error": "In our tests against HSE06 with spin–orbit coupling, r²SCAN's mean masses were 8% off for the electrons of 12 semiconductors and 13% off for the holes of nine, which were mostly too light."}, "notes": ["A carrier's mass is the harmonic mean over directions.", "The distance to the next band is the least at one k-point, among the states within 0.1 eV of the edge.", "Coordinates of k are in the reciprocal axes of the conventional cell.", "The remaining notes are on the crystal's structure and ground state.", "The gap of a halide in r²SCAN+rVV10 is typically 25 to 35% too narrow, by our tests."], "structure": {"cell": {"a": 9.609, "b": 13.53, "c": 4.767}, "sites": [["Cs", "2a", 0, 0, 0], ["Cs", "4f", 0.25, 0.25, 0.5], ["K", "2b", 0.5, 0, 0], ["Cl", "4h", 0.2688, 0, 0.5], ["Cl", "4i", 0, 0.261, 0]], "relaxed_in": "r²SCAN+rVV10", "starting_structure": "a calculated one from the Alexandria database"}, "values": {"electron_mass_mₑ": 0.44, "electron_masses_by_direction_mₑ": {"along c": 0.43, "along b": 0.44, "along a": 0.44}, "electron_density_of_states_mass_mₑ": 0.43, "effective_density_of_conduction_states_at_300_K_per_cm3": 7.1e+18, "conduction_bottom_at": "Γ", "distance_to_the_next_conduction_band_eV": 0.39, "hole_mass_mₑ": 2.3, "hole_masses_by_direction_mₑ": {"along a": 1.9, "along c": 2.0, "along b": 3.3}, "hole_density_of_states_mass_mₑ": 11, "effective_density_of_valence_states_at_300_K_per_cm3": 8.9e+20, "valence_top_at": "zone-boundary point k = (0, 1, 0.5)", "distance_to_the_next_valence_band_eV": 0.0}, "ground_state": {"method": "r²SCAN+rVV10", "program": "dft", "energy_above_hull_meV_per_atom": 47, "magnetic_order": "none"}, "notes_on_the_results": {"notes": ["Two bands meet at the valence top, to within 5 meV."]}, "run_times": {"this_property": ["r²SCAN+rVV10 single point with band energies, 2 runs (8 atoms, 32 k-points): 11 s (bands at 42 k-points) and 19 s (bands at 48 k-points) on 4 vCPUs (Intel Xeon).", "r²SCAN+rVV10 single point with band energies, 4 runs (8 atoms, 32 k-points): from 8 s (bands at 257 k-points) to 12 s (bands at 320 k-points) on 16 vCPUs (Intel Xeon), summing to 41 s.", "BoltzTraP2, band interpolation and Boltzmann transport (8 atoms, 12 bands, 559 irreducible k-points): 22 s on 4 vCPUs (AMD EPYC).", "Together these used 14 vCPU-minutes."]}}